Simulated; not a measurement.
{"formula": "Ba2BiTaO6", "space_group": "C2/m", "property": "point defect", "of": {"defect": "Bi on Ba's site"}, "method": {"name": "r²SCAN supercell at one k-point, searched from several starting structures in PBEsol, relaxed in VASP, given its energies by single points in our DFT code, corrected for its size, and set against HSE06's band edges", "program": "VASP 6.6.1 for the supercells' structures, with our DFT code for their energies, our DFT code for the band edges and the permittivity, and pydefect 0.10.1 for the correction", "known_error": "This sort of defect wasn't checked systematically, but donors' levels deeper than 0.1 eV were 0.4 eV from measured ones on average, and anion vacancies' 0.6 eV; formation energies were 0.5 eV off for Schottky and Frenkel pairs, nearly all in halides, and a like calculation of neutral oxygen vacancies was 0.8 eV off. All those tests but the oxygen vacancies' had VASP's energies for the supercells, and not our DFT code's. The cells weren't relaxed again in our DFT code, which would usually change the energies only slightly. A capture's relaxation and emission peak are more sensitive to that."}, "notes": ["Charges from +3 to −3 were calculated, in a supercell of 60 atoms whose images lie 10.5 Å apart. There, at one mean-value k-point, away from Γ, VASP relaxed 27 defect structures with PBEsol, and then, with r²SCAN, the best at each charge that the defect held. A relaxation stops, often at its first step in the second functional, once it is predicted to gain under 4 meV more in the first or 8 meV in the second, and that gain is counted. One that runs out of steps may have up to 50 meV left. The size correction (after Kumagai and Oba) uses a static permittivity of 86 to 122 by axis.", "The remaining notes are on the crystal's structure and ground state.", "With spin–orbit coupling a gap in r²SCAN is usually too narrow, so it needn't be nearer the real one than the gap without."], "caution": "Some of these results are doubtful; see the notes after them.", "structure": {"cell": {"a": 10.462, "b": 6.046, "c": 6.11, "beta": 125.29}, "sites": [["Ba", "4i", 0.2488, 0, 0.7442], ["Bi", "2a", 0, 0, 0], ["Ta", "2d", 0, 0.5, 0.5], ["O", "4i", 0.2712, 0, 0.2073], ["O", "8j", 0.0347, 0.2678, 0.3073]], "relaxed_in": "r²SCAN", "starting_structure": "a calculated one from the Materials Project"}, "values": {"host_band_gap_eV": 3.53, "stable_charges": [3, 1, -3], "further_charges_may_be_stable": true, "transition_levels": [{"charges": "+3/+1", "above_valence_band_eV": 0.45, "below_conduction_band_eV": 3.08}, {"charges": "+1/-3", "above_valence_band_eV": 2.01, "below_conduction_band_eV": 1.52}], "formation_energy_with_fermi_level_at_valence_band_top_eV": {"+3": -1.14, "+1": -0.23, "0": 2.19, "-1": 4.08, "-2": 6.08, "-3": 7.81}, "formation_energy_with_fermi_level_in_mid_gap_eV": 1.53, "growth_for_these_energies": {"favours_the_defect": "most", "chemical_potentials_from_elements_at_0_K_eV": {"Bi": 0.0, "Ba": -3.73}, "in_equilibrium_with": ["the phases into which the crystal would decompose, in its place", "elemental Bi", "solid Ba₂Bi₂O₅ from the Materials Project", "solid BaBi₂O₄ (structure by analogy)"]}, "opposite_growth": {"chemical_potentials_from_elements_at_0_K_eV": {"Bi": -1.72, "Ba": -4.87}, "in_equilibrium_with": ["the phases into which the crystal would decompose, in its place", "solid Ba₂Bi₂O₅ from the Materials Project", "solid BaBi₂O₄ (structure by analogy)", "solid BaBiO₃ from the Materials Project"], "adds_to_formation_energy_eV": 0.57}, "capture_of_a_carrier": {"charge_before": -2, "captures": "electron", "zero_phonon_line_eV": 1.81, "relaxation_energy_eV": 0.86, "mean_phonon_energy_meV": 39, "huang_rhys_factor": 21.9, "classical_barrier_to_nonradiative_capture_eV": 0.26, "emission_peak_if_radiative_eV": 0.95, "emission_width_at_300_K_eV": 0.54}}, "ground_state": {"method": "r²SCAN", "program": "our DFT code", "energy_above_hull_meV_per_atom": 10, "magnetic_order": "none"}, "notes_on_the_results": {"notes": ["The perfect crystal gains by a distortion that a defect or a carrier set off in another calculation, so it is probably unstable at 0 K, and these numbers are for the undistorted form.", "Aligned by the mean electrostatic potential, HSE06's valence-band top lies 0.50 eV below r²SCAN's, and its conduction-band bottom 0.20 eV above r²SCAN's, whose gap is 2.84 eV with the supercell's settings. These values leave out spin–orbit coupling, which narrows the ground state's gap by 0.59 eV. Unless it is said below, a deep level stays put while those edges move, so its depth changes by that edge's shift.", "The formation energies and levels are from single points in our DFT code with r²SCAN, at the same k-point, on the structures that VASP relaxed: the perfect cell's and the defect's at charges of +3, +1, 0, −1, −2 and −3. The elements' energies are our DFT code's too, as the chemical potentials are. The structures, the spins, the orbitals that decide which states count and the relaxation that follows a capture are VASP's. So are r²SCAN's own gap and band edges above, and the energy by which the perfect crystal traps a carrier, which therefore compares only roughly with the energies here.", "The level (+3/+1) is where those two charges cross, but the charge +2 may be stable between them, since not every starting structure settled in the search for a distortion that traps its electron. The charge of +1 may not be stable at all, since the state at a charge of +2 may lie lower. The level (+1/−3) takes more than one electron at once (negative U), and there the charge 0 lies 0.41 eV higher, −1 lies 0.29 eV higher and −2 lies 0.29 eV higher.", "At a charge of +3, it has 6 O at 2.22 to 3.19 Å, where Ba had 9 O at 2.70 to 3.23 Å (of which 3 O are now 3.23 to 3.52 Å away), and lies 0.3 Å off the site. At a charge of +1, it has 6 O at 2.25 to 3.40 Å, where Ba had 9 O at 2.70 to 3.23 Å (of which 3 O are now 3.19 to 3.32 Å away), and lies 0.3 Å off the site. At a charge of −3, it has 1 O at 2.22 Å, where Ba had 9 O at 2.70 to 3.23 Å (of which 8 O are now 3.25 to 3.48 Å away).", "At a charge of −1 it or the atoms near it can rearrange, but the best such structure that was found misses being stable by 0.29 eV where it comes nearest: it has 5 O at 2.26 to 3.35 Å, where Ba had 9 O at 2.70 to 3.23 Å (of which 4 O are now 3.39 to 3.50 Å away), and lies 0.5 Å off the site.", "These energies put the crystal 10 meV per atom above its competing phases of other formulas, which is within the functional's error, so it is taken as level with them, which narrows the chemical potentials' range or fixes them.", "At a charge of −2 the defect can capture an electron from the conduction-band bottom, which frees 1.81 eV. The atoms then move, by 5.5 amu^½ Å in mass-weighted distance, and give 0.86 eV to phonons, so the emission peaks at 0.95 eV. Of that relaxation, 0.37 eV is the correction for the cell's size, mostly for the ions' polarisation beyond it. The motion and its forces are only those within the cell. By the forces that set off that motion, the phonons' mean energy is 39 meV, and so the Huang–Rhys factor is 22. That makes the band 0.43 eV wide at half its height in the cold, and 0.54 eV at 300 K. The two states' parabolas cross 0.26 eV up, which is the classical barrier to capture without light. Any error in HSE06's gap passes into these energies. This capture is at the level (−2/−3), 1.72 eV above the valence-band top and 1.81 eV below the conduction-band bottom. That isn't among the levels above, since the state at a charge of −2 misses being stable by 0.29 eV where it comes nearest. In that state, with one unpaired electron and 67% of the atoms' spin on one Bi, it has 1 O at 2.19 Å, where Ba had 9 O at 2.70 to 3.23 Å (of which 8 O are now 3.12 to 3.49 Å away), and lies 0.4 Å off the site. Stiff modes rule the phonons' mean energy, so the Huang–Rhys factor is a lower bound. The electron is taken from its band's edge, though by this method it first traps itself in this crystal, by 0.35 eV, which would lower the zero-phonon line by as much. In our tests in GaN, this method's emission peaks were 0.15 to 0.9 eV too low.", "At a charge of 0, −2 and −3 at least one starting structure didn't settle, or rearranged the whole cell, and is left out. Not every starting structure settled in the search for a distortion that traps an electron at a charge of +3, so a lower state at a charge of +2 may have been missed.", "These further numbers aren't settled. At a charge of +2 the search for a trapped electron found one that is bound by 2.21 eV, but its atoms hadn't come to rest. The distortion that traps the electron costs 0.43 eV, so that its light would peak at 0.89 eV. With a calculated band mass of 0.51 free-electron masses, a hydrogen-like model would bind the electron at a charge of +2 by under 0.01 eV.", "O₂ is taken as no richer than at 1000 K and 1 bar, and all else is at 0 K. With the Fermi level less than 0.38 eV above the valence-band top, or less than 0.93 eV below the conduction-band bottom, its energy is below zero, so it would form until it had pushed the Fermi level back.", "The level (+3/+1) lies inside r²SCAN's own valence band, and would leave the gap if it moved with that edge to HSE06's. Only the nearest neighbours are listed, so longer bonds may be left out. In such a compound of Bi and Ta, HSE06's gap may be too wide as well as too narrow, and the levels' depths err with it. The edges' error also passes into the formation energies of charged states, and of those with a shallow or localised carrier.", "The remaining notes are on the crystal's structure and ground state.", "Without spin–orbit coupling, a wide gap in r²SCAN of an oxide of Bi is typically within about 10% of the measured edge of absorption."]}, "run_times": {"this_property": ["Our DFT code, r²SCAN single point, 8 runs: from 7 s (10 atoms, 4×4×4 k-mesh) to 88 s (60 atoms, 1 k-point, spin-polarised, charged cell) on 4 vCPUs, summing to 6.5 min.", "Our DFT code, HSE06 single point with band energies (10 atoms, 4×4×4 k-mesh, bands at 1 k-point): 62 s on 16 vCPUs (AMD EPYC).", "Our DFT code, r²SCAN single point with band energies (10 atoms, 5×5×5 k-mesh, bands at 4 k-points): 13 s on 4 vCPUs (AMD EPYC).", "Our DFT code, r²SCAN DFPT Γ-point phonons, permittivity and Born charges with their ground state (10 atoms, 105 k-points, further k-points of its own for the field's response): 30 s on 16 vCPUs (AMD EPYC).", "Our DFT code, r²SCAN DFPT Γ-point phonons with their ground state (10 atoms, 7×7×7 k-mesh): 33 s on 16 vCPUs (AMD EPYC).", "pydefect, finite-size charge corrections, 40 runs: 2 to 4 s each on 4 vCPUs, summing to 84 s.", "Its runs, timed or not, include those on the perfect crystal, and any on an element, but not those behind its hull of competing phases."]}}